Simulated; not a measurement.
{"formula": "Nb2IrB2", "space_group": "Immm", "property": "orbital make-up of the electronic states", "method": {"name": "r²SCAN, with Löwdin's projections of the states", "program": "our DFT code", "known_error": "In our tests on 61 crystals, our DFT code and VASP agreed within 0.05 eV on a centre and 1 point on a share nine times in ten, but another choice of orbitals often changes a share by 10 to 60% of itself, and typically moves a centre by 0.1 eV, or by 0.3 for an early metal's d and 0.7 for a metal's p."}, "notes": ["Our DFT code projects the states on free atoms' orbitals, made orthogonal by Löwdin's method, and our own script averages over energy, so counts and shares are approximate.", "A shell's centre is the mean energy of the middle 80% of its filled states, over all its element's atoms, and its marks are the means around their 10% and 90% points. Its count includes its share of the bonds, so a formally empty shell has one too.", "Energies are from the Fermi level, and states are counted down to −12 eV, or −17 for Nb 4d and B 2p. A shell may have gaps between its marks, so its centre is a mean and needn't be a level. Weight in a distant band can pull a mark far out, and the centre too.", "Densities of states are of both spins, and are converged to about 5%, except beside narrow peaks and in dips. Those at the Fermi level are averaged over about 0.1 eV, so beside a steep edge they take in its tail.", "The rest of the states lies in shells that aren't named, such as most elements' outer s, or in no orbital, as between the atoms. Most metals' empty p shells aren't projected on, so their neighbours' counts and shares take in part of that weight.", "These states are calculated without spin–orbit coupling, which would split Ir 5d."], "values": {"filled_shells": {"Nb 4d": {"electrons_per_atom": 4.1, "centre_eV": -3.0, "lower_mark_eV": -7.0, "upper_mark_eV": -0.6}, "Ir 5d": {"electrons_per_atom": 7.7, "centre_eV": -4.04, "lower_mark_eV": -6.4, "upper_mark_eV": -1.1}, "B 2p": {"electrons_per_atom": 2.5, "centre_eV": -4.35, "lower_mark_eV": -7.8, "upper_mark_eV": -1.4}}, "states_at_the_fermi_level_per_eV_per_atom": 0.49, "mean_states_per_eV_per_atom_in_ranges_from_the_fermi_level": {"−1.5 to 0 eV": 0.54, "−0.3 to 0 eV": 0.47, "0 to 0.3 eV": 0.43, "0 to 1.5 eV": 0.42}, "shares_at_the_fermi_level_percent": {"Nb 4d": 58, "Ir 5d": 28, "B 2p": 9, "the rest": 4}, "states_at_the_fermi_level_per_eV_per_atom_of_its_element": {"Nb 4d": 0.72, "Ir 5d": 0.7, "B 2p": 0.11}}, "structure": {"cell": {"a": 3.33, "b": 4.788, "c": 7.553}, "sites": [["Nb", "4i", 0, 0, 0.2958], ["Ir", "2b", 0, 0.5, 0.5], ["B", "4g", 0, 0.3098, 0]], "relaxed_in": "r²SCAN", "starting_structure": "a calculated one from the Alexandria database"}, "ground_state": {"method": "r²SCAN", "program": "our DFT code", "energy_above_hull_meV_per_atom": 46, "magnetic_order": "none"}, "notes_on_the_results": {"notes": ["Within 1.5 eV of the Fermi level the density of states, per eV and atom and averaged over about 0.1 eV, is highest (0.68) at the lower end of that range. Within 1.5 eV of the Fermi level it is lowest (0.31) at +0.55 eV."]}, "run_times": {"this_property": ["Our DFT code, r²SCAN single point with density of states (5 atoms, 13×13×13 k-mesh, 24×24×24 k-mesh for the density of states): 20 s on 16 vCPUs (AMD EPYC)."]}}